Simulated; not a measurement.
{"formula": "Ba2NiWO6", "space_group": "Fm-3m", "property": "relaxed structure and ground state", "method": {"name": "r²SCAN+D3", "program": "dft", "in_general": "The crystal is relaxed with density functional theory in a plane-wave PAW code, using r²SCAN+D3, with spin. That is r²SCAN, a meta-GGA functional, with the D3(BJ) correction for dispersion forces. DFT starts from a learned potential's guess (PET-MAD or PET-OMat) where that lies near the starting structure, and from the starting structure too where the guess goes far. A few collinear magnetic orders are tried wherever a moment survives, and the relaxation keeps the starting symmetry unless such an order lowers it. All this is at 0 K, for perfectly ordered crystals, without zero-point energy, spin–orbit coupling or a Hubbard U. D3 adds an attraction between pairs of atoms, whose strength goes by their elements and their numbers of neighbours. It is used with Becke–Johnson damping and without its three-body term. D4 has one, but its pair terms differ too, since they depend on charges and have other fitted numbers. In the binding between layers, chains or molecules, that difference outweighed the triples in about half of 38 crystals that we compared. For some elements the pairs' strength can change abruptly with the number of neighbours, which put steps of up to 75 meV per atom in the energies of their measured crystals as we scaled the cells. Such steps turned up with Cr, Mn, Fe, Co, Ni, Ge, Mo, Tc, Ru, Pd, In, Sn, W, Re, Tl and Pb, though seldom with some of them."}, "notes": ["The dispersion term of r²SCAN+D3 can change abruptly with an atom's number of neighbours. As we scaled measured crystals' cells, this put steps of up to 15 meV per atom in the energies of some with Ni, and of up to 8 meV per atom in the energies of some with W. We didn't check this crystal or its elements' references for such a step. One could make its cell and energy wrong."], "values": {"volume_Å3_per_atom": 13.01, "density_g_per_cm3": 7.82, "formation_energy_eV_per_atom": -2.662, "band_gap_eV": 3.05, "least_direct_gap_eV": 3.08, "magnetic_order": "antiferromagnetic", "net_spin_moment_μB_per_formula_unit": 0.0, "largest_atomic_spin_moment_μB": 1.67}, "structure": {"cell": {"a": 8.044}, "sites": [["Ba", "8c", 0.25, 0.25, 0.25], ["Ni", "4a", 0, 0, 0], ["W", "4b", 0.5, 0.5, 0.5], ["O", "24e", 0.2605, 0, 0]], "relaxed_in": "r²SCAN+D3", "starting_structure": "a measured one from the Crystallography Open Database", "before_relaxation": {"space_group": "Fm-3m", "cell": {"a": 8.064}, "sites": [["Ba", "8c", 0.25, 0.25, 0.25], ["Ni", "4a", 0, 0, 0], ["W", "4b", 0.5, 0.5, 0.5], ["O", "24e", 0.253, 0, 0]]}}, "measured": ["Measured at an unlisted temperature: a = 8.064 Å (Nomura and Kawakubo, Journal of the Physical Society of Japan 17, 1771, 1962; COD 1541639). The relaxed volume is 0.7% smaller. In the measured cell, the relaxed fractional coordinates put every atom within 0.06 Å of its measured place. One W atom's 6 nearest O in the measured crystal lie at a mean of 1.99 Å, and in the relaxed one the same atoms lie at a mean of 1.93 Å. Either the calculation or the measurement may be at fault, since published coordinates are often much less sure than the cell."], "notes_on_the_results": {"notes": ["Relaxed Ba₂NiWO₆: space group Fm-3m, 10 atoms in the primitive cell, 13.01 Å³ per atom, 7.82 g/cm³", "Neighbours: Ba has 12 O at 2.85 Å [BaO₁₂ cuboctahedron]. Ni has 6 O at 2.10 Å [NiO₆ octahedron]. W has 6 O at 1.93 Å [WO₆ octahedron]. O has 1 W at 1.93 Å, 1 Ni at 2.10 Å (W–O–Ni 180°) and 4 Ba at 2.85 Å. The shortest Ba–Ni distance is 3.48 Å and Ba–W 3.48 Å.", "Formation energy: −2.662 eV per atom, from bcc Ba (space group Im-3m), ferromagnetic fcc Ni (space group Fm-3m), bcc W (space group Im-3m) and O₂ molecules.", "Magnetism: antiferromagnetic, with no net moment. Spins are opposed in half of the Ni–Ni pairs at 5.69 Å and in all at 8.04 Å. The spins form alternating (111) layers, 4.6 Å apart. The moments within atomic spheres, whose radii are about 0.4 of each atom's shortest bond and so grow with it, are Ni ±1.67, O ±0.04 μB.", "This is the lowest state found from four collinear starts. On the structure relaxed from parallel spins, rougher runs with fewer k-points give the states these energies in meV per Ni, by the share of Ni–Ni pairs that are opposed: this order (half at 5.69 Å), −22; 2/3 at 5.69 Å, −1.2; parallel, 0; no moments, +1658. With the full k-points, and relaxed only where that promised a gain, this state lies 22 meV per Ni below parallel spins. Relaxing this order promised next to no gain, so its structure is the one to which the parallel start relaxed. In the list, the state at +1658 is a metal.", "Band gap (r²SCAN+D3): 3.05 eV, indirect. The least direct gap is 3.08 eV. That is in the zone of the magnetic cell, which is twice as large as the crystal's primitive cell and folds its bands."]}, "run_times": {"this_calculation": ["r²SCAN+D3 single point, 7 runs: from 5 s (10 atoms, 4×4×4 k-mesh, light settings) to 16 s (20 atoms, 32 k-points, spin-polarised, light settings) on 4 vCPUs, summing to 80 s.", "r²SCAN+D3 single point (20 atoms, 256 k-points, spin-polarised): 13 s on 16 vCPUs (AMD EPYC).", "r²SCAN+D3 relaxation (10 atoms, 4×4×4 k-mesh, spin-polarised, 5 steps): 15 s on 4 vCPUs (Intel Xeon).", "r²SCAN+D3 single point with band energies, 3 runs (20 atoms, 256 k-points, spin-polarised): from 10 s (bands at 11 k-points) to 23 s (bands at 58 k-points) on 16 vCPUs (AMD EPYC), summing to 52 s.", "s-dftd3, D3 dispersion energies at several volumes (10 atoms): 2 s on 4 vCPUs (AMD EPYC).", "Together these used 24 vCPU-minutes."]}}